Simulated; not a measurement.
{"formula": "K3UO4", "space_group": "P2/c", "property": "Bader charges", "method": {"name": "r²SCAN+U (U = 1 eV on uranium), with Bader's analysis of the density", "program": "our DFT code", "known_error": "In our tests on over 100 crystals, our DFT code's and VASP's mean charges of an element differed by 0.01 e in the median, and by about 0.3 e at most, in perchlorates, where our DFT code's match a calculation with all the electrons."}, "notes": ["A Bader charge is not an oxidation state: in a salt it's usually smaller, and in an alloy it also counts how the atoms share the space.", "Our own script averages the atoms' charges, and gives any maximum of the density on a bond between two like atoms of a non-metal or metalloid to those atoms.", "The values leave out spin–orbit coupling.", "The remaining notes are on the crystal's structure and ground state.", "The ground state's moments on uranium are the spins alone, without the orbital moments that spin–orbit coupling brings. The real moments on uranium, and their order, may be quite different, or they may vanish.", "In our tests on UO₂, CeO₂ and CeF₃, the gap in r²SCAN+U was about 1 to 3 eV too narrow (against the measured gaps in Chen and Kaltsoyannis, J. Phys. Chem. C 126, 11426, 2022; Lukens et al., Chemical Science, 2023; and Itoh et al., Journal of Luminescence, 2009).", "With spin–orbit coupling a gap in r²SCAN+U is usually too narrow, so it needn't be nearer the real one than the gap without.", "r²SCAN+U can choose the wrong magnetic order, or give one to a crystal that really has none."], "caution": "The crystal's structure or ground state is in some doubt; see the notes after the results.", "structure": {"cell": {"a": 6.566, "b": 7.454, "c": 6.217, "beta": 109.37}, "sites": [["K", "2e", 0, 0.1215, 0.25], ["K", "2e", 0, 0.6229, 0.25], ["K", "2f", 0.5, 0.3855, 0.25], ["U", "2f", 0.5, 0.8807, 0.25], ["O", "4g", 0.2913, 0.3128, 0.5605], ["O", "4g", 0.3185, 0.0898, 0.0052]], "relaxed_in": "r²SCAN+U (U = 1 eV on uranium)", "starting_structure": "a guess, made by putting other elements into another crystal's structure, and relaxing or resizing it with learned potentials"}, "values": {"mean_charges_e": {"K": 0.82, "U": 2.72, "O": -1.3}, "mean_basin_volumes_Å3": {"K": 19.9, "U": 16.2, "O": 16.9}}, "ground_state": {"method": "r²SCAN+U", "program": "our DFT code", "energy_above_hull_meV_per_atom": 0, "magnetic_order": "antiferromagnetic"}, "notes_on_the_results": {"notes": ["The remaining notes are on the crystal's structure and ground state.", "Learned potentials relaxed some other structures of this formula and put them higher, and DFT didn't calculate them, so one may still be lower."]}, "run_times": {"this_property": ["Our DFT code, r²SCAN+U single point with Bader charges (16 atoms, 144 k-points, spin-polarised): 56 s on 16 vCPUs (Intel Xeon)."]}}